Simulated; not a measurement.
{"formula": "Rb2TlCeCl6", "space_group": "P2_1/c", "property": "magnetic ground state among collinear orders", "method": {"name": "r²SCAN+U (U = 1 eV on Ce)", "program": "dft", "known_error": "On oxides and halides of Ce and uranium we have tested it on only two measured magnets, which are too few to give its error."}, "notes": ["The moments are spins alone, and a site's is that within a sphere whose radius is about 0.4 of its atom's shortest bond.", "The values with spin–orbit coupling rest on a further run, with no atom moved and the spins started along c. All the others leave it out. A small change in Ce's spin doesn't show that the coupling matters little.", "This is the lowest state found from seven collinear starts.", "The electrons with a U may settle in several states, and this is the lowest that a search found in this cell. The moment on Ce is the spin alone, without the orbital moment, which opposes the spin and is usually larger.", "In our tests on UO₂, CeO₂ and CeF₃, the gap in r²SCAN+U was about 1 to 3 eV too narrow (against the measured gaps in Chen and Kaltsoyannis, J. Phys. Chem. C 126, 11426, 2022; Lukens et al., Chemical Science, 2023; and Itoh et al., Journal of Luminescence, 2009)."], "caution": "Some of these results are doubtful; see the notes after them.", "values": {"magnetic_order": "ferromagnetic", "kind_of_order_is_decided_in_this_method": false, "net_moment_μB_per_formula_unit": 1.0, "magnetisation_T": 0.033, "site_moments_μB": {"Ce": 0.99}, "with_spin_orbit": {"sizes_of_spin_moments_μB": {"Ce": 0.98}, "net_spin_moment_μB_per_formula_unit": 0.99}, "without_it_on_the_same_k_points": {"sizes_of_spin_moments_μB": {"Ce": 0.99}, "net_spin_moment_μB_per_formula_unit": 1.0}}, "structure": {"cell": {"a": 7.696, "b": 8.279, "c": 13.132, "beta": 123.17}, "sites": [["Rb", "4e", 0.2121, 0.077, 0.7435], ["Tl", "2a", 0, 0, 0], ["Ce", "2d", 0.5, 0, 0.5], ["Cl", "4e", 0.1557, 0.1775, 0.4474], ["Cl", "4e", 0.2578, 0.7222, 0.4276], ["Cl", "4e", 0.3941, 0.0548, 0.2652]], "relaxed_in": "r²SCAN+U (U = 1 eV on Ce)", "starting_structure": "a calculated one from the Alexandria database"}, "ground_state": {"method": "r²SCAN+U", "program": "dft", "energy_above_hull_meV_per_atom": 27}, "notes_on_the_results": {"notes": ["The magnetic order is undecided, since the lowest states are too close to rank with confidence. One of them has opposed spins and no net moment, and the values are for another. The spins lie 7.7 Å or more apart and hardly couple, so they would be paramagnetic at all but the lowest temperatures."]}}